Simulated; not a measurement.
{"formula": "K2Tl2ZnF6", "space_group": "C2/m", "property": "band gap", "method": {"name": "HSE06, without phonons or spin–orbit coupling, but for the values that name the coupling", "program": "dft", "known_error": "In our tests on ten halides of Tl or Pb, HSE06 without spin–orbit coupling missed the measured gap by 0.3 eV on average, either way."}, "notes": ["HSE06's band edges were sought on its k-mesh, at points where the ground state's bands lie at or near their edges, and where its own levels pointed to a narrower gap. So a place that symmetry doesn't fix is usually taken from those bands, and is only rough.", "The change that spin–orbit coupling makes to the gap is from HSE06 made self-consistent with it.", "In our tests on five halides of Tl or Pb, HSE06's gap with the coupling was 0.4 to 1.0 eV narrower than the measured one.", "Coordinates of k are in the reciprocal axes of the conventional cell."], "structure": {"cell": {"a": 6.51, "b": 10.649, "c": 6.319, "beta": 105.48}, "sites": [["K", "4g", 0, 0.3442, 0], ["Tl", "4h", 0, 0.1734, 0.5], ["Zn", "2a", 0, 0, 0], ["F", "4i", 0.1884, 0, 0.7697], ["F", "8j", 0.1846, 0.1363, 0.1775]], "relaxed_in": "r²SCAN", "starting_structure": "a calculated one from the Alexandria database"}, "values": {"band_gap_eV": 4.52, "gap_type": "indirect", "valence_top_at": "zone-boundary point k = (0, 0, 0.5)", "conduction_bottom_at": "near k = (0.2, 1, −0.04)", "least_direct_gap_eV": 4.95, "least_direct_gap_at": "zone-boundary point k = (0, 1, 0.5)", "band_gap_with_spin_orbit_eV": 4.35, "least_direct_gap_with_spin_orbit_eV": 4.71}, "ground_state": {"method": "r²SCAN", "program": "dft", "energy_above_hull_meV_per_atom": 74, "band_gap_eV": 3.88, "band_gap_with_spin_orbit_eV": 3.7, "magnetic_order": "none"}, "run_times": {"this_property": ["HSE06 single point with band energies, 2 runs (11 atoms, 3×3×3 k-mesh): 13 s (bands at 4 k-points) and 17 s (bands at 7 k-points) on 16 vCPUs (Intel Xeon).", "HSE06+SOC single point with band energies (11 atoms, 3×3×3 k-mesh, bands at 4 k-points): 1.8 min on 16 vCPUs (Intel Xeon).", "Together these used 37 vCPU-minutes."]}}